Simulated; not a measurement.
{"film": "amorphous In–Ga oxide (In:Ga = 3:1)", "defect": "one H in an oxygen vacancy", "method": "Plane-wave PAW DFT in VASP 6.6.1, with the potentials In_d, Ga_d_GW, Zn, O and H, at 450 eV, in a periodic amorphous cell of about 72 metal atoms, made self-consistent at the one k-point (¼, ¼, ¼). Each run begins with a rough one in PBEsol, which in a charged cell gives a BRMIX warning, as it starts from neutral atoms. Every run is a single point at a structure that r²SCAN relaxed in our DFT code, in a cell that a learned potential had quenched. A defect's structure is a minimum from a search about one site. It needn't be the lowest there, nor its charge the stable one. The cell has one defect for about 100 O, and a uniform background cancels any charge. Its O are matched to the perfect film's by the least movement, which also names any vacant site, and a distance from the defect is from the nearest of that site and its H. r²SCAN and LAK are meta-GGAs, and HSE06 is a screened hybrid. A shift is a core electron's binding energy, as XPS sees it, less its element's mean in the perfect cell. An initial-state shift has no hole, and is that of the depth of r²SCAN's 1s level, for the metals too. A shift with the hole comes from the cost in total energy of taking an electron from one atom's O 1s, In 3d, Ga 2p or Zn 2p shell and out of the cell, while the valence electrons relax, without spin, and the atoms and the other core electrons are held. That cost less the 1s level's depth is set against its mean over eight O, or two atoms of that metal, drawn at random from the perfect cell, and the difference is added to the initial-state shift. A defect's cell is aligned with the perfect one on the levels of the half of the atoms that lie furthest from the defect. The atoms described are any hydroxyl's O, the nearest metal to any H on metal and, where electrons are trapped, the nearby metal or pair of metals whose spheres gain most s electrons in r²SCAN. Beside an H, those must also match the metals that hold the electrons in our DFT code. If that leaves no O or no metal, the most changed one is added, which is that within 4 Å whose 1s level the defect moves most, up or down. In, Ga and Zn count as bonded to O within 2.65, 2.35 and 2.5 Å, and to H within 2.45, 2.2 and 2.25, and H to O within 1.3.", "film's_making": "The film is modelled by 8 cubic, periodic and stoichiometric cells of 180 atoms, with no surface and no hydrogen of their own. A learned potential cooled each from a melt, at 10 K/ps from 1,900 to 700 K, at no pressure. r²SCAN relaxed the cells to zero pressure, though a cube keeps a shear stress of about 1 GPa, and aged them: it put a vacancy (neutral, and +2) or a proton at each O, or a hydride beside each metal atom, relaxed, undid that and relaxed again, and kept any form that was over 0.04 eV lower with no O–O or metal–metal bond. A wider search can still find lower ones. A sputtered or ALD film isn't made so, and its structure may differ.", "known_errors": "An initial-state shift can have the wrong sign beside a defect: in our first 450 or so defects, r²SCAN's hole added 0.4 to 1.0 eV at a hydroxyl, and took 0.3 to 1.0 eV from a metal with trapped electrons, 0.2 ± 0.1 from a hydride's metal and 0.1 ± 0.2 from an O beside a vacancy. Beside a charged defect that was alone, with no free carriers, the shifts would be roughly 0.2 eV higher for each positive charge and lower for each negative one, which can be 100% of them, and that isn't added. The few drawn atoms leave the zero of the shifts with a hole unsure by about 0.04 eV, or 8% of a shift of 0.5 eV. In five defects' cells, a cutoff of 600 eV or four k-points moved r²SCAN's shifts by at most 0.01 eV, or 2% of their mean size. Between gases, such shifts were within about 5% of those of PySCF with all electrons, though each metal had only two or three gases. No larger cell was tried, and no second code has repeated a film.", "lab_check": "Against hydroxyls' measured O 1s shifts in eight crystalline hydroxides and oxyhydroxides, r²SCAN's were 14% (0.16 eV) off on average, mostly too small, which passes our bar of 25%. LAK's and HSE06's were 12% off. In amorphous InGaZnO₄, ZnGa₂O₄ and ZnAl₂O₄, seven separations of O 1s from a metal's line, less the same in that metal's own oxide, were 92% (0.23 eV) off in r²SCAN, which misses that bar, though the sources themselves scatter by 0.1 to 0.3 eV. The shifts of metal–metal bonds in GaSe and InSe had the right sign and were 33% too small, but are too few for a test. No shift at a vacancy or a hydride was checked.", "series": "XPS shifts: single H atoms in oxygen vacancies in amorphous In–Ga oxide (In:Ga = 3:1)", "cell": {"name": "cell 7, site 156", "atoms_with_no_defect": "In54 Ga18 O108", "side_Å": 13.26, "film's_density_g/cm³": 6.51}, "charge": "+1", "hydrogen_is": "H on metal", "metals_about_the_vacant_site_in_the_perfect_film": "In4", "atoms_within_4_Å_of_the_defect_or_described_below,_by_their_numbers_in_this_cell,_xyz_in_Å": "the vacant site: -0.21 -0.21 0.09; H 179: 0.00 0.00 0.00; In 20: -0.30 -0.27 -1.80; In 49: 1.48 -1.46 0.92; In 14: 1.33 1.85 0.07; O 133: -0.15 -2.77 0.36; O 86: 1.40 1.01 -2.02; O 126: -2.24 -1.07 -1.43; O 165: 0.71 -0.69 2.63; O 154: -1.17 1.67 1.88; In 19: -2.44 -1.79 0.53; O 116: 2.79 0.32 0.39; O 160: -0.44 2.93 -0.57; O 110: 2.15 -1.90 -1.01; In 50: -1.22 0.03 3.21; O 131: -0.02 -2.06 -2.82; O 163: -2.45 -1.51 2.51; O 114: 1.64 2.33 2.15; O 138: -2.80 1.90 -1.21; In 4: 3.14 -0.08 -1.74; O 132: -0.98 1.14 -3.29; In 21: -2.79 2.47 0.76; In 1: 0.96 -3.55 -1.54; Ga 56: -1.46 2.83 -2.27", "atoms": [{"line": "O 1s of atom 126", "is": "the most changed O within 4 Å", "neighbours_(and_how_many_O_each_metal_has)": "In at 2.10 Å (5 O), In at 2.13 Å (4 O), In at 2.19 Å (6 O), In at 2.27 Å (7 O)", "from_the_defect_Å": 2.68, "in_the_perfect_film": "In at 2.13 Å (6 O), In at 2.14 Å (5 O), In at 2.19 Å (6 O), In at 2.20 Å (7 O)", "moved_from_there_Å": 0.21, "initial-state_shift_in_r²SCAN_eV": 0.71, "of_which_the_change_from_the_perfect_film_eV": 0.35, "shift_with_the_hole_eV": {"r²SCAN": 0.51, "LAK": 0.52, "HSE06": 0.54}}, {"line": "In 3d of atom 20", "is": "the nearest metal to an H on metal", "neighbours": "O at 2.08, 2.13, 2.14 and 2.16 Å; H at 1.85 Å; nearest metal In at 3.26 Å", "from_the_defect_Å": 1.85, "in_the_perfect_film": "O at 2.06, 2.08, 2.11, 2.14 and 2.16 Å; nearest metal In at 3.24 Å", "moved_from_there_Å": 0.2, "initial-state_shift_in_r²SCAN_eV": 0.53, "of_which_the_change_from_the_perfect_film_eV": 0.47, "shift_with_the_hole_eV": {"r²SCAN": 0.35, "LAK": 0.39, "HSE06": 0.35}}], "other_atoms_within_4_Å": {"columns": "the atom (and its neighbours), its distance from the defect in Å, its initial-state shift in r²SCAN, and the change in that from the perfect film, in eV", "rows": ["In 49 (5 O and 1 H, was 6 O) 2.26 -0.29 0.29", "In 14 (5 O and 1 H, was 7 O) 2.28 0.18 0.00", "O 133 (In4) 2.58 0.45 0.09", "O 86 (In4) 2.66 0.33 0.09", "O 165 (In3) 2.74 -0.21 0.24", "O 154 (In3, was In4) 2.77 -0.62 -0.17", "In 19 (5 O, was 6 O) 2.77 0.47 0.07", "O 116 (In4) 2.83 0.04 0.04", "O 160 (In2Ga, was In3Ga) 3.02 -0.27 -0.04", "O 110 (In4) 3.04 -0.23 -0.04", "In 50 (5 O) 3.29 -0.34 -0.08", "O 131 (In4) 3.46 0.26 0.04", "O 163 (In3) 3.55 0.19 0.17", "O 114 (In4) 3.57 0.22 0.17", "O 138 (In2Ga) 3.58 -0.17 0.14", "In 4 (6 O, was 5 O) 3.59 -0.09 -0.19", "O 132 (In2Ga2) 3.62 0.93 0.02", "In 21 (5 O, was 6 O) 3.77 -0.10 -0.02", "In 1 (6 O) 3.90 0.34 0.10", "Ga 56 (5 O) 3.91 0.23 0.05"]}, "initial-state_shifts_in_r²SCAN_of_the_cell's_107_O": {"mean_change_from_the_perfect_film_of_the_13_within_4_Å_eV": 0.08, "greatest_eV": {"here": 0.93, "at_the_same_sites_in_the_perfect_film": 0.94}, "number_over_+0.8_eV": {"here": 2, "at_the_same_sites_in_the_perfect_film": 2}}, "rough_addition_to_the_shifts_beside_the_defect_if_it_were_alone,_with_no_background_or_free_carriers,_as_a_point_charge_in_the_film's_calculated_static_permittivity_eV": 0.17, "mean_seconds_for_one_hole_on_16_vCPUs,_with_the_last_two_starting_from_r²SCAN's_orbitals": {"the start in PBEsol": 255, "r²SCAN": 361, "LAK": 584, "HSE06": 2260}, "run_times": ["r²SCAN ground state, with core levels and field gradients, in VASP, 2 runs (180 atoms): 654 to 865 s each on 16 vCPUs (AMD EPYC, Intel Xeon).", "single points with a core hole in r²SCAN, then LAK, then HSE06, in VASP, 2 runs (180 atoms): 3,271 to 3,654 s each on 16 vCPUs (AMD EPYC, Intel Xeon).", "LAK ground state, with core levels and field gradients, in VASP (180 atoms): 926 s on 16 vCPUs (AMD EPYC).", "HSE06 ground state, with core levels and field gradients, in VASP (180 atoms): 3,802 s on 16 vCPUs (AMD EPYC)."]}